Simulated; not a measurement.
{"formula": "CuF2", "space_group": "P2_1/c", "property": "altermagnetism and spin splitting", "method": {"name": "r²SCAN", "program": "dft", "known_error": "Its classing of a given order agreed with a second analysis for all 137 antiferromagnets in our tests, so it is as sure as the calculated order and structure."}, "notes": ["The remaining notes are on the crystal's structure and ground state.", "r²SCAN can choose the wrong magnetic order, or give one to a crystal that really has none."], "caution": "The crystal's structure or ground state is in some doubt; see the notes after the results.", "structure": {"cell": {"a": 3.331, "b": 4.528, "c": 5.303, "beta": 120.58}, "sites": [["Cu", "2a", 0, 0, 0], ["F", "4e", 0.2483, 0.1993, 0.7904]], "relaxed_in": "r²SCAN", "starting_structure": "a measured one from the Crystallography Open Database"}, "values": {"is_altermagnet": false, "largest_spin_moment_within_a_sphere_μB": 0.74, "best_other_order_less_best_altermagnet_meV_per_magnetic_atom": -5.3}, "measured": ["Measured: ordered moment 0.75 μB (monoclinic distorted rutile, for Cu, neutron powder diffraction)."], "ground_state": {"method": "r²SCAN", "program": "dft", "energy_above_hull_meV_per_atom": 0, "magnetic_order": "antiferromagnetic"}, "notes_on_the_results": {"notes": ["In the calculated order, spins are opposed in all of the Cu–Cu pairs at 3.33 Å and in all at 3.49 Å. The real crystal's pattern can be another.", "It isn't an altermagnet, since a translation takes one spin's atoms to the other's, which makes the two spins' bands the same at every k-point. Of the orders that were searched, the best altermagnet lies 5.3 meV per Cu higher. That compares the best order of each sort on the structure and k-points of the search's rougher runs, and so leaves out what each gains by relaxing.", "The remaining notes are on the crystal's structure and ground state.", "Only estimates put some other structures of this formula higher, so one may still be lower. They rest partly on a stored DFT result in the DFT code's r²SCAN, and partly on a structure that a learned potential relaxed, and DFT didn't.", "Without a U, the gap in r²SCAN of a compound with moments on an open d shell can be several times too narrow."]}}